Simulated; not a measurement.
{"formula": "YPdGa2Al4", "space_group": "P4/mmm", "property": "surface energy and work function", "of": {"face": "(1 0 0)", "terminations": ["YPdAl2, with Ga2Al2 at 2.08 Å beneath it as cut", "Ga2Al2, with YPdAl2 at 2.08 Å beneath it as cut"]}, "method": {"name": "r²SCAN on a slab", "program": "dft", "known_error": "In our r²SCAN tests, work functions were 0.2 eV too low on average and up to 0.7 (37 faces of 16 crystals), and five elements' mean surface energies within 21% of measurement; compounds' are untested."}, "notes": ["The surface stress is rough: in our test on one face of a metal, it went from 0.8 to 1.9 N/m with the mesh and the thickness.", "The slab's two sides differ, so its energy and stress are their means, and any pair of numbers is in the order of the terminations.", "The slab is bare and stoichiometric. A learned potential (PET-OMat) chose its cut and starting positions, from which r²SCAN relaxed it, with its middle held. A reconstruction may have been missed, and no other thickness was tried."], "values": {"mean_surface_energy_J_per_m2": 1.23, "work_function_eV": [4.27, 4.73], "mean_tensile_surface_stress_averaged_over_directions_N_per_m": 2.5, "outer_atoms_move_out_from_slab_middle_A": [{"Y": -0.18, "Pd": 0.05, "Al": 0.16}, {"Ga": 0.15, "Al": 0.04}]}, "structure": {"cell": {"a": 4.168, "c": 8.329}, "sites": [["Y", "1a", 0, 0, 0], ["Pd", "1b", 0, 0, 0.5], ["Ga", "2h", 0.5, 0.5, 0.1437], ["Al", "4i", 0, 0.5, 0.3278]], "relaxed_in": "r²SCAN", "starting_structure": "a guess, made by putting other elements into another crystal's structure, and relaxing or resizing it with learned potentials", "slab": {"atoms": 24, "thickness_A": 12.5, "surface_cell": {"a": 4.17, "b": 8.33, "gamma": 90.0}}}, "ground_state": {"method": "r²SCAN", "program": "dft", "energy_above_hull_meV_per_atom": 0, "magnetic_order": "none"}, "notes_on_the_results": {"notes": ["The cut breaks 11.5 Al–Al (2.95 Å), 11.5 Y–Ga (3.18 Å), 5.8 Ga–Al (2.59 Å), 5.8 Pd–Al (2.53 Å) and 5.8 Y–Al (3.43 Å) bonds per nm², for the two new faces together."]}, "run_times": {"this_property": ["The learned potential PET-OMat, first guess at the structure, which DFT may not use (8 atoms): 12 s on 4 vCPUs (Intel Xeon).", "The learned potential PET-OMat, screening and relaxations of candidate slabs, 3 runs (at most 112 atoms): from 28 s (1 face) to 5.5 min (12 faces) on 16 vCPUs (AMD EPYC), summing to 6.8 min.", "r²SCAN relaxation in a fixed cell, 3 runs (cell with vacuum): from 21 s (32 atoms, 45 k-points, 6 steps) to 37 s (32 atoms, 36 k-points, 6 steps) on 16 vCPUs, summing to 89 s.", "r²SCAN single point, 4 runs: from 28 s (32 atoms, 65 k-points, cell with vacuum) to 54 s (24 atoms, 91 k-points, cell with vacuum) on 16 vCPUs, summing to 2.6 min.", "r²SCAN single point, 2 runs (8 atoms): 42 s (1,456 k-points) and 64 s (1,430 k-points) on 4 vCPUs (Intel Xeon).", "Together these used 3.0 vCPU-hours.", "These runs were for 3 cuts of its faces together."]}}